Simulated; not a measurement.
{"formula": "C18H14BrN3O2", "space_group": "P-1", "property": "orbital make-up of the electronic states", "method": {"name": "r²SCAN+rVV10, with Löwdin's projections of the states", "program": "our DFT code", "known_error": "In our tests on 61 crystals, our DFT code and VASP agreed within 0.05 eV on a centre and 1 point on a share nine times in ten, but another choice of orbitals often changes a share by 10 to 60% of itself, and typically moves a centre by 0.1 eV, or by 0.3 for an early metal's d and 0.7 for a metal's p."}, "notes": ["Our DFT code projects the states on free atoms' orbitals, made orthogonal by Löwdin's method, and our own script averages over energy, so counts and shares are approximate.", "A shell's centre is the mean energy of the middle 80% of its filled states, over all its element's atoms, and its marks are the means around their 10% and 90% points. Its count includes its share of the bonds, so a formally empty shell has one too.", "Energies are from the valence-band top, and states are counted down to −12 eV. A shell may have gaps between its marks, so its centre is a mean and needn't be a level. Weight in a distant band can pull a mark far out, and the centre too.", "The shares of the highest filled and the lowest empty state are means over any states that are degenerate with them. Those within 0.3 eV can differ, since a flatter band nearby can outweigh that state.", "The rest of the states lies in shells that aren't named, such as most elements' outer s, or in no orbital, as between the atoms.", "These states are calculated without spin–orbit coupling, which would split Br 4p."], "caution": "Some of these results are doubtful; see the notes after them.", "values": {"filled_shells": {"C 2p": {"electrons_per_atom": 2.7, "centre_eV": -5.32, "lower_mark_eV": -9.6, "upper_mark_eV": -1.4}, "H 1s": {"electrons_per_atom": 0.7, "centre_eV": -6.0, "lower_mark_eV": -10.0, "upper_mark_eV": -3.3}, "O 2p": {"electrons_per_atom": 4.6, "centre_eV": -3.66, "lower_mark_eV": -6.9, "upper_mark_eV": -0.9}, "N 2p": {"electrons_per_atom": 3.1, "centre_eV": -5.63, "lower_mark_eV": -10.6, "upper_mark_eV": -0.9}, "Br 4p": {"electrons_per_atom": 5.0, "centre_eV": -2.7, "lower_mark_eV": -5.7, "upper_mark_eV": -1.5}}, "shares_within_0.3_eV_of_the_valence_band_top_percent": {"C 2p": 47, "N 2p": 29, "O 2p": 16, "Br 4p": 5, "H 1s": 1, "the rest": 1}, "shares_within_0.3_eV_of_the_conduction_band_bottom_percent": {"C 2p": 46, "N 2p": 33, "O 2p": 15, "H 1s": 3, "Br 4p": 1, "the rest": 2}, "shares_of_the_highest_filled_state_percent": {"C 2p": 45, "N 2p": 31, "O 2p": 16, "Br 4p": 6, "H 1s": 1, "the rest": 1}, "shares_of_the_lowest_empty_state_percent": {"C 2p": 50, "N 2p": 27, "O 2p": 16, "H 1s": 2, "Br 4p": 2, "the rest": 3}}, "structure": {"cell": {"a": 8.092, "b": 10.317, "c": 10.649, "alpha": 61.93, "beta": 79.14, "gamma": 71.66}, "sites": [["C", "2i", 0.0128, 0.0217, 0.2429], ["C", "2i", 0.0414, 0.5501, 0.6478], ["C", "2i", 0.0945, 0.3977, 0.745], ["C", "2i", 0.1143, 0.7443, 0.3928], ["C", "2i", 0.1314, 0.6006, 0.5161], ["C", "2i", 0.1298, 0.863, 0.7223], ["C", "2i", 0.1875, 0.9547, 0.5693], ["C", "2i", 0.2363, 0.2999, 0.71], ["C", "2i", 0.2306, 0.4688, 0.0169], ["C", "2i", 0.247, 0.7233, 0.2822], ["C", "2i", 0.25, 0.3124, 0.0785], ["C", "2i", 0.2725, 0.4972, 0.4827], ["C", "2i", 0.3047, 0.5296, 0.0772], ["C", "2i", 0.3286, 0.3457, 0.5785], ["C", "2i", 0.3418, 0.2174, 0.2014], ["C", "2i", 0.3968, 0.4345, 0.2011], ["C", "2i", 0.4133, 0.2788, 0.2632], ["C", "2i", 0.4733, 0.5016, 0.2681], ["H", "2i", 0.0077, 0.992, 0.8477], ["H", "2i", 0.0245, 0.3556, 0.847], ["H", "2i", 0.0691, 0.3728, 0.3267], ["H", "2i", 0.0841, 0.772, 0.727], ["H", "2i", 0.1428, 0.0369, 0.2312], ["H", "2i", 0.1591, 0.5422, 0.9206], ["H", "2i", 0.1955, 0.2647, 0.0294], ["H", "2i", 0.2415, 0.8129, 0.7891], ["H", "2i", 0.2936, 0.6508, 0.0287], ["H", "2i", 0.3574, 0.0957, 0.252], ["H", "2i", 0.438, 0.2665, 0.5544], ["H", "2i", 0.4267, 0.5855, 0.6583], ["H", "2i", 0.4823, 0.2047, 0.3605], ["H", "2i", 0.4686, 0.4089, 0.8133], ["O", "2i", 0.2734, 0.8148, 0.1603], ["O", "2i", 0.2938, 0.9026, 0.4954], ["N", "2i", 0.0087, 0.8768, 0.3753], ["N", "2i", 0.1033, 0.1066, 0.5216], ["N", "2i", 0.3399, 0.5723, 0.3458], ["Br", "2i", 0.3073, 0.0955, 0.8495]], "relaxed_in": "r²SCAN+rVV10", "starting_structure": "a measured one from the Crystallography Open Database"}, "ground_state": {"method": "r²SCAN+rVV10", "program": "our DFT code", "energy_above_hull_meV_per_atom": 266, "magnetic_order": "none"}, "notes_on_the_results": {"notes": ["What a shell has below the lowest energy that is counted, as in the 2s bands of N, O and F, is left out, so its count can be short. That limit may run through a band here, so the marks and centres of N 2p may depend on it.", "The remaining notes are on the crystal's structure and ground state.", "In our tests on crystals of molecules, so narrow a gap in r²SCAN+rVV10 was typically 25 to 40% narrower than HSE06's, which may itself be too narrow."]}, "run_times": {"this_property": ["Our DFT code, r²SCAN+rVV10 single point with density of states (76 atoms, 36 k-points, 336-point k-mesh for the density of states): 6.5 min on 16 vCPUs (Intel Xeon)."]}}